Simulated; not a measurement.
{"formula": "LaY14Zr", "space_group": "P4/mmm", "property": "relaxed structure and formation energy", "method": {"name": "r²SCAN", "program": "dft", "known_error": "On alloys and other crystals with few anions or none in our tests, it missed measured formation enthalpies by 0.05 eV per atom and volumes by 1.5% on average. Its competing phases and elements may have used any of our builds. Put on one zero, their energies agreed within 0.13 meV per atom in nine of ten, but about one magnetic run in fifty ended in another state."}, "notes": ["A learned potential took the relaxation's first steps, and DFT finished it. No distortion of lower symmetry was looked for, except any that an order of spins or orbitals brings, so the crystal may be unstable against one.", "The hull is built from a list of measured and predicted phases of these elements, in the same method. Most of those were relaxed by a learned potential and then loosely by DFT, which in a few left the potential's cell as it was.", "In our tests the cohesive energies of 22 transition metals missed by 0.4 eV per atom on average, and a compound carries its elements' errors in proportion.", "The states at the Fermi level are averaged over about 0.1 eV.", "A label such as Y1 counts that element's sites, in the structure's order.", "Our list of phases has no other structure of this formula, so none was compared.", "r²SCAN can give a metal moments that are too large, or that the real one lacks, and can choose the wrong order."], "structure": {"cell": {"a": 7.363, "c": 9.741}, "sites": [["La", "1a", 0, 0, 0], ["Y", "1b", 0, 0, 0.5], ["Y", "1d", 0.5, 0.5, 0.5], ["Y", "2e", 0, 0.5, 0.5], ["Y", "2f", 0, 0.5, 0], ["Y", "8r", 0.2565, 0.2565, 0.242], ["Zr", "1c", 0.5, 0.5, 0]], "relaxed_in": "r²SCAN", "before_relaxation": {"source": "a calculated one from the Alexandria database", "space_group": "P4/mmm", "cell": {"a": 7.131, "c": 9.994}, "sites": [["La", "1a", 0, 0, 0], ["Y", "1b", 0, 0, 0.5], ["Y", "1d", 0.5, 0.5, 0.5], ["Y", "2e", 0, 0.5, 0.5], ["Y", "2f", 0, 0.5, 0], ["Y", "8r", 0.2563, 0.2563, 0.2451], ["Zr", "1c", 0.5, 0.5, 0]]}}, "values": {"formation_energy_eV_per_atom": 0.081, "energy_above_hull_meV_per_atom": 81, "cohesive_energy_eV_per_atom": 4.13, "band_gap_eV": 0.0, "states_at_fermi_level_per_eV_per_atom": 1.04, "unenhanced_sommerfeld_coefficient_mJ_per_K2_per_mol_of_atoms": 2.45, "density_g_per_cm3": 4.64, "volume_Å3_per_atom": 33.01, "magnetic_order": "antiferromagnetic", "kind_of_order_is_decided_in_this_method": true, "net_moment_μB_per_formula_unit": 0.0, "dimensions_of_bonding": 3, "is_polar": false, "nearest_neighbours_Å": {"Y–Zr": 3.46, "Y–Y": 3.51, "La–Y": 3.56}, "neighbours": {"La": "12 Y (8 at 3.56 and 4 at 3.68 Å) [cuboctahedron]", "Y1": "12 Y (8 at 3.67 and 4 at 3.68 Å) [cuboctahedron]", "Y2": "12 Y (8 at 3.57 and 4 at 3.68 Å) [cuboctahedron]", "Y3": "12 Y (8 at 3.62 and 4 at 3.68 Å) [cuboctahedron]", "Y4": "8 Y at 3.51 Å, 2 La at 3.68 Å and 2 Zr at 3.68 Å [cuboctahedron]", "Y5": "1 Zr at 3.46 Å, 10 Y at 3.51 to 3.78 Å and 1 La at 3.56 Å [cuboctahedron]", "Zr": "12 Y (8 at 3.46 and 4 at 3.68 Å) [cuboctahedron]"}, "lowest_mixture_of_other_formulas": [{"formula": "Y", "share_of_atoms": 0.875}, {"formula": "La", "share_of_atoms": 0.062}, {"formula": "Zr", "share_of_atoms": 0.062}], "energy_above_that_mixture_meV_per_atom": 81}, "notes_on_the_results": {"notes": ["The formation energy is relative to double hcp La, hcp Y (ferromagnetic in r²SCAN, unlike the real metal; the moments lower that metal by about 40 meV per Y atom) and ω-Zr (lower in r²SCAN than its usual form)."]}, "run_times": {"relaxation_and_ground_state": ["The learned potential PET-MAD, first guess at the structure, which DFT may not use (16 atoms): 14 s on 4 vCPUs (Intel Xeon).", "r²SCAN single point, 2 runs (16 atoms, spin-polarised): 1.9 min (64 k-points, light settings) and 8.4 min (36 k-points) on 4 vCPUs.", "r²SCAN relaxation, 4 runs (spin-polarised): from 39 s (16 atoms, 72 k-points, 4 steps) to 2.2 min (32 atoms, 36 k-points, 6 steps) on 16 vCPUs (AMD EPYC), summing to 5.7 min.", "r²SCAN single point, 10 runs (16 atoms, 64 k-points, light settings): from 17 s to 66 s (spin-polarised) on 4 vCPUs, summing to 9.3 min.", "r²SCAN single point, 8 runs (spin-polarised): from 34 s (64 atoms, 16 k-points, light settings) to 2.5 min (64 atoms, 64 k-points) on 16 vCPUs (AMD EPYC), summing to 11 min.", "r²SCAN single point with band energies (32 atoms, 200 k-points, bands at 42 k-points, spin-polarised): 3.2 min on 16 vCPUs (AMD EPYC).", "Together these used 6.6 vCPU-hours."]}}